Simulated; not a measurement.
{"formula": "MgHgO2", "space_group": "R-3m", "property": "point defect", "of": {"defect": "O vacancy"}, "method": {"name": "DD-RSH-CAM supercell at one k-point, with the atoms held where r²SCAN left them after a search in PBEsol, and corrected for its size", "program": "VASP 6.6.1, with our DFT code for the band gap and the permittivities, and pydefect 0.10.1 for the correction", "known_error": "Seven anion vacancies' levels were 0.2 eV from measured ones on average."}, "notes": ["Charges from +2 to 0 were calculated, in a supercell of 64 atoms whose images lie 9.5 Å apart. There, at one mean-value k-point, away from Γ, VASP relaxed six defect structures with PBEsol, and then, with r²SCAN, the best at each charge that the defect held. A relaxation stops, often at its first step in the second functional, once it is predicted to gain under 4 meV more in the first or 8 meV in the second, and that gain is counted. One that runs out of steps may have up to 50 meV left. The size correction (after Kumagai and Oba) uses a static permittivity of 7.3 to 9.9 by axis.", "In our tests on nine oxides of Zn, Cd or main-group metals, DD-RSH-CAM's gap was always wider than the measured one, by 0.7 eV on average. So this gap may be too wide, and levels may lie nearer one edge or both than is given.", "The remaining notes are on the crystal's structure and ground state.", "The gap in r²SCAN is typically 20 to 30% too narrow, by our tests.", "With spin–orbit coupling a gap in r²SCAN is usually too narrow, so it needn't be nearer the real one than the gap without."], "caution": "Some of these results are doubtful; see the notes after them.", "values": {"host_band_gap_eV": 4.3, "stable_charges": [2, 1, 0], "further_charges_may_be_stable": true, "transition_levels": [{"charges": "+2/+1", "above_valence_band_eV": 0.33, "below_conduction_band_eV": 3.97}, {"charges": "+1/0", "above_valence_band_eV": 2.4, "below_conduction_band_eV": 1.9}]}, "structure": {"cell": {"a": 3.199, "c": 18.042}, "sites": [["Mg", "3a", 0, 0, 0], ["Hg", "3b", 0, 0, 0.5], ["O", "6c", 0, 0, 0.3905]], "relaxed_in": "r²SCAN", "starting_structure": "a calculated one, made by putting other elements into a structure from the Materials Project or the Crystallography Open Database and relaxing it with the learned potential PET-OMat"}, "ground_state": {"method": "r²SCAN", "program": "our DFT code", "energy_above_hull_meV_per_atom": 0, "magnetic_order": "none"}, "notes_on_the_results": {"notes": ["VASP then ran DD-RSH-CAM on three of the defect's structures and on the perfect cell, with the atoms held. Those are the states that were stable in r²SCAN or might become so, and the hybrid hasn't tested any other charge. The valence-band top is the perfect cell's highest level, moved by r²SCAN's step from its k-point to the true top, and the gap of 4.3 eV is DD-RSH-CAM's by our DFT code. These values leave out spin–orbit coupling, which narrows the ground state's gap by 0.13 eV. DD-RSH-CAM's share of exact exchange falls from 100% at short range to 21% at long range, which is the inverse of the crystal's electronic permittivity, and is half way between at 0.4 Å.", "As the Fermi level rises through the gap, the defect's charge goes from +2 to +1, then 0. (+2/+1) lies 0.33 eV above the valence-band top and 3.97 eV below the conduction-band bottom. (+1/0) lies 2.40 eV above the valence-band top and 1.90 eV below the conduction-band bottom. No negative state was found to be stable in the gap.", "Counting from the valence-band top, the study from r²SCAN's energies, in HSE06's gap of 3.2 eV, has (+2/+1) at 0.03 eV; (+1/0) at 1.41 eV. That puts (+2/+1) 3.18 eV and (+1/0) 1.80 eV below HSE06's conduction-band bottom.", "At a charge of +2, its nearest Hg (at first 1.98 Å away) moves by under 0.05 Å on average, and its 3 nearest Mg (at first 2.12 Å away) move about 0.25 Å outwards. At a charge of +1, with one unpaired electron and 61% of the atoms' spin on one O, its nearest Hg (at first 1.98 Å away) moves about 0.1 Å inwards, and its 3 nearest Mg (at first 2.12 Å away) move about 0.2 Å outwards. At a charge of 0, its nearest Hg (at first 1.98 Å away) moves about 0.3 Å inwards, and its 3 nearest Mg (at first 2.12 Å away) move about 0.15 Å outwards.", "At a charge of +1, DD-RSH-CAM leaves a force of 0.8 eV/Å, net of any in the perfect cell, on an atom, so that state might gain up to some tenths of an eV by relaxing.", "No run was made at a negative charge, since the search stops where PBEsol shows no level of the defect's own for more electrons, so such a state isn't ruled out."]}, "run_times": {"this_property": ["Our DFT code, r²SCAN DFPT permittivity and Born charges with their ground state (4 atoms, 338 k-points, further k-points of its own for the field's response): 3 s on one H100 GPU.", "Our DFT code, RPA@r²SCAN dielectric matrix at one q-point with its ground state (4 atoms, 16 k-points, 478 empty bands, 150 eV screening cutoff): 4 s on 4 vCPUs (AMD EPYC).", "Our DFT code, DD-RSH-CAM single point (4 atoms, 196 k-points): 9 s on 16 vCPUs (Intel Xeon 6975P-C).", "Our DFT code, DD-RSH-CAM's screened stand-in single point with band energies (4 atoms, 196 k-points, bands at 3 k-points): 25 s on 16 vCPUs (Intel Xeon).", "Our DFT code, r²SCAN single point (4 atoms, 196 k-points): 3 s on 4 vCPUs (AMD EPYC 9R45).", "Our DFT code, HSE06 single point with band energies (4 atoms, 196 k-points, bands at 3 k-points): 15 s on 16 vCPUs (Intel Xeon).", "Our DFT code, r²SCAN single point with band energies (4 atoms, 432 k-points, bands at 4 k-points): 4 s on 4 vCPUs (Intel Xeon 6975P-C).", "Our DFT code, r²SCAN DFPT Γ-point phonons, permittivity and Born charges with their ground state (4 atoms, 338 k-points, further k-points of its own for the field's response): 25 s on 4 vCPUs (Intel Xeon 6975P-C).", "pydefect, finite-size charge corrections, 8 runs: 2 to 3 s each on 4 vCPUs, summing to 17 s.", "Its runs, timed or not, include those on the perfect crystal, and the semilocal search for the defect's structures."]}}